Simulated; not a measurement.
{"formula": "Ce3Al", "space_group": "P2_1/m", "property": "relaxed structure and formation energy", "method": {"name": "r²SCAN", "program": "dft", "known_error": "On alloys and other crystals with few anions or none in our tests, it missed measured formation enthalpies by 0.05 eV per atom and volumes by 1.5% on average. Its competing phases and elements may have used any of our builds. Put on one zero, their energies agreed within 0.13 meV per atom in nine of ten, but about one magnetic run in fifty ended in another state."}, "notes": ["The hull is built from a list of measured and predicted phases of these elements, in the same method. Most of those were relaxed by a learned potential and then loosely by DFT, which in a few left the potential's cell as it was.", "The states at the Fermi level are averaged over about 0.1 eV.", "A label such as Ce1 counts that element's sites, in the structure's order.", "The formation energy is relative to fcc Ce and fcc Al.", "A real form can lie above another if it is made at high pressure or temperature. DFT can also misrank two forms, as r²SCAN puts rutile above anatase, and hcp Co above bcc.", "r²SCAN leaves the 4f electron of trivalent Ce at the Fermi level, which can make an insulator a metal. A partly filled 4f shell has several states in r²SCAN, and a calculation can end in one that is up to 0.1 eV per atom above the lowest.", "r²SCAN can give a metal moments that are too large, or that the real one lacks, and can choose the wrong order.", "The moment on Ce is the spin alone, without the orbital moment, which opposes the spin and is usually larger."], "caution": "Some of these results are doubtful; see the notes after them.", "values": {"formation_energy_eV_per_atom": -0.219, "energy_above_hull_meV_per_atom": 10, "cohesive_energy_eV_per_atom": 4.1, "band_gap_eV": 0.0, "states_at_fermi_level_per_eV_per_atom": 1.78, "unenhanced_sommerfeld_coefficient_mJ_per_K2_per_mol_of_atoms": 4.19, "density_g_per_cm3": 7.04, "volume_Å3_per_atom": 26.36, "magnetic_order": "ferromagnetic", "kind_of_order_is_decided_in_this_method": false, "net_moment_μB_per_formula_unit": 2.87, "dimensions_of_bonding": 3, "is_polar": false, "nearest_neighbours_Å": {"Ce–Ce": 2.77, "Ce–Al": 3.11}, "neighbours": {"Ce1 and Ce6": "8 Ce at 3.06 to 3.83 Å and 4 Al at 3.23 to 3.64 Å [anticuboctahedron]", "Ce2": "8 Ce at 3.06 to 3.75 Å and 4 Al (1 at 3.24, 2 at 3.25 and 1 at 3.74 Å) [anticuboctahedron]", "Ce3": "8 Ce (1 at 2.77 and 7 at 3.25 to 3.78 Å) and 4 Al (2 at 3.11, 1 at 3.25 and 1 at 3.41 Å) [anticuboctahedron]", "Ce4": "8 Ce (2 at 2.77 to 2.82 and 6 at 3.55 to 3.83 Å) and 4 Al (2 at 3.11, 1 at 3.38 and 1 at 3.43 Å) [anticuboctahedron]", "Ce5": "8 Ce (1 at 2.82 and 7 at 3.17 to 3.71 Å) and 4 Al (2 at 3.20, 1 at 3.21 and 1 at 3.58 Å) [anticuboctahedron]", "Al1": "12 Ce at 3.21 to 3.43 Å [anticuboctahedron]", "Al2": "12 Ce at 3.11 to 3.74 Å [anticuboctahedron]"}, "lowest_mixture_of_other_formulas": [{"formula": "Ce17Al12", "space_group": "I-43m", "share_of_atoms": 0.604, "formation_energy_eV_per_atom": -0.352, "structure_is_by_analogy": true}, {"formula": "Ce", "share_of_atoms": 0.396}], "energy_above_that_mixture_meV_per_atom": -6}, "measured": ["Measured on Ce3Al (α, Ni3Sn type, P63/mmc): Sommerfeld coefficient 63.8 mJ/(K²·mol of atoms) (high-temperature value, above magnetic order, specific heat).", "Measured on Ce3Al (α, Ni3Sn type, P63/mmc): band gap 0 eV (a metal, no gap).", "Measured on Ce3Al (hexagonal, P63/mmc): density 6.342 g/cm³ (X-ray density).", "Measured on Ce3Al (P63/mmc): formation enthalpy -110 kJ/mol (give or take 0.02, at 300 K, by direct isoperibol calorimetry).", "Measured on Ce3Al (P63/mmc): formation enthalpy -22 kcal/mol (298 K).", "Measured on Ce3Al (P63/mmc): formation enthalpy -22 kcal/mol, or -0.239 eV/atom (298 K).", "Measured: volume 28.43 Å³/atom (diffraction)."], "structure": {"cell": {"a": 6.755, "b": 5.264, "c": 11.866, "beta": 91.08}, "sites": [["Ce", "2e", 0.0129, 0.25, 0.1747], ["Ce", "2e", 0.2252, 0.25, 0.4275], ["Ce", "2e", 0.2755, 0.25, 0.8962], ["Ce", "2e", 0.5023, 0.25, 0.7044], ["Ce", "2e", 0.7571, 0.25, 0.8952], ["Ce", "2e", 0.7726, 0.25, 0.4236], ["Al", "2e", 0.0047, 0.25, 0.6673], ["Al", "2e", 0.499, 0.25, 0.1561]], "relaxed_in": "r²SCAN", "before_relaxation": {"source": "a calculated one from the Materials Project", "space_group": "P2_1/m", "cell": {"a": 6.679, "b": 5.205, "c": 11.857, "beta": 91}, "sites": [["Ce", "2e", 0.0064, 0.25, 0.1736], ["Ce", "2e", 0.2157, 0.25, 0.4269], ["Ce", "2e", 0.2789, 0.25, 0.9023], ["Ce", "2e", 0.5101, 0.25, 0.6996], ["Ce", "2e", 0.7571, 0.25, 0.8944], ["Ce", "2e", 0.7757, 0.25, 0.4286], ["Al", "2e", 0.012, 0.25, 0.6695], ["Al", "2e", 0.4963, 0.25, 0.1608]]}}, "notes_on_the_results": {"notes": ["DFT reaches this structure both by itself and after a learned potential has taken the relaxation's first steps. No distortion of lower symmetry was looked for, except any that an order of spins or orbitals brings, so the crystal may be unstable against one.", "The crystal lies 10 meV per atom above another structure of this formula, one from the Materials Project in space group Pm-3m. That structure has a formation energy of −0.229 eV per atom and 26.8 Å³ per atom, and is listed with 4 atoms in its primitive cell. On its own mesh of k-points, that structure's gap is zero in r²SCAN. The Materials Project or the COD lists a sample in that space group.", "The relaxed crystal is itself among the listed phases, one from the Materials Project, and the Materials Project or the COD lists a sample in its space group.", "The magnetic order is undecided, since the lowest states are too close to rank with confidence."]}, "run_times": {"relaxation_and_ground_state": ["The learned potential PET-MAD, first guess at the structure, which DFT may not use (16 atoms): 13 s on 4 vCPUs (AMD EPYC).", "r²SCAN single point, 2 runs (16 atoms, 24 k-points, spin-polarised): 43 s each on 4 vCPUs (AMD EPYC).", "r²SCAN single point, 31 runs: from 14 s (16 atoms, 120 k-points, light settings) to 84 s (32 atoms, 60 k-points, spin-polarised, light settings) on 16 vCPUs (AMD EPYC), summing to 25 min.", "r²SCAN relaxation, 5 runs (spin-polarised): from 65 s (16 atoms, 40 k-points, 7 steps) to 4.3 min (32 atoms, 48 k-points, 11 steps) on 16 vCPUs (AMD EPYC), summing to 14 min.", "r²SCAN single point, 21 runs (spin-polarised, light settings): from 1.8 min to 15 min (both of those: 16 atoms, 120 k-points) on 16 vCPUs (AMD EPYC), summing to 2.0 h.", "r²SCAN single point with band energies (16 atoms, 240 k-points, bands at 168 k-points, spin-polarised): 98 s on 16 vCPUs (AMD EPYC).", "Together these used 44 vCPU-hours."]}}